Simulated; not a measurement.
{"formula": "Y2ZnCrO6", "space_group": "P-1", "property": "magnetocrystalline anisotropy and orbital moments", "method": {"name": "r²SCAN with spin–orbit coupling, in the projected form, by second variation", "program": "dft", "known_error": "Our tests hardly cover such a crystal, and so don't give its error. r²SCAN has no unique form for spins that can tilt. On 60 random magnets with small cells, in the DFT code but with older PAW data and coarser k-meshes, the spin–orbit part in its multicollinear form, which we trust less, differed from the projected form's by a median of 21%, and had the other sign for 6. In the projected form, second variation came within 10% of self-consistent runs for 56 of the 58 of those that had both."}, "notes": ["These values belong to the calculated collinear order, which may well not be the real one, and another order would have others.", "The remaining notes are on the crystal's structure and ground state.", "r²SCAN+U can choose the wrong magnetic order, or give one to a crystal that really has none.", "With a U, an order of the d orbitals can distort a crystal far more than it really does."], "caution": "Some of these results are doubtful; see the notes after them.", "values": {"anisotropy_constant_MJ_per_m3": 0.047, "anisotropy_energy_meV_per_magnetic_atom": 0.033, "easy_axis": "[0.83 0.63 1]", "hard_axis": "[0.43 1 −0.39]", "direction_is_clear_of_the_known_error": false, "spin_magnetisation_T": 0.21, "orbital_moments_μB": {"spins along [0.83 0.63 1]": {"Cr": -0.039}, "spins along [1 −0.17 0]": {"Cr": -0.037}}}, "structure": {"cell": {"a": 5.354, "b": 5.363, "c": 5.389, "alpha": 90.97, "beta": 119.02, "gamma": 118.95}, "sites": [["Y", "2i", 0.498, 0.2461, 0.7239], ["Zn", "1a", 0, 0, 0], ["Cr", "1g", 0, 0.5, 0.5], ["O", "2i", 0.1272, 0.8141, 0.3229], ["O", "2i", 0.137, 0.3285, 0.3266], ["O", "2i", 0.4632, 0.7378, 0.8458]], "relaxed_in": "r²SCAN+U (U = 1 eV on Cr)", "starting_structure": "a guess, made by putting other elements into a known structure and scaling its cell"}, "ground_state": {"method": "r²SCAN+U", "program": "dft", "energy_above_hull_meV_per_atom": 85, "magnetic_order": "ferromagnetic", "kind_of_order_is_decided_in_this_method": false}, "notes_on_the_results": {"notes": ["These values may be far off, even in sign, since it is an insulator whose Cr has 2 of one spin's d orbitals, and none of the other's, over 80% full.", "Spin–orbit coupling is added to the collinear state by second variation. In r²SCAN the spin moments within atomic spheres are Cr 1.65 μB. This calculation leaves out the U, so its moments and gap differ from the ground state's. Without spin–orbit coupling, and on a rough k-mesh, the gap is about 0.5 eV.", "The easiest direction comes out as [0.83 0.63 1]. Spins along [1 −0.17 0] cost 0.0326 meV per magnetic atom more, and along [0.43 1 −0.39], the hardest, 0.3029. The barrier between the first two is K = 0.047 MJ/m³. K is less than semilocal functionals usually miss by in an insulator, so which direction is easier isn't settled.", "In meV per magnetic atom, the energy along [1 −0.17 0] less that along [0.83 0.63 1] is made of +0.0334 from spin–orbit coupling in second variation and −0.0008 from the dipolar fields between the atoms (without a sample's shape). Half the change in each element's spin–orbit energy is Y +0.0013, Zn +0.0027, Cr +0.0261, O +0.0032. That splits what two elements cause together equally between them, and would add up to the first part if second order were exact.", "Orbital moments are means over a site's atoms, projected on orthogonalised (Löwdin) atomic orbitals, in second variation, and positive where parallel to the atom's spin.", "The anisotropy field 2|K|/M would be 0.56 T and the hardness 1.16, but no field, magnetic hardness or energy product is given as a value, since K's sign isn't settled.", "The dipolar part is summed over the spin density of the run without spin–orbit coupling. It leaves out each atom's field on itself, taking an atom to be all the points that lie nearest to it. With touching spheres as the atoms, it would be −0.0003 meV per magnetic atom, in place of −0.0008.", "In its projected form, r²SCAN sees the spin density only along the direction that is being tested, so a tilt of the spins away from that direction has no exchange field.", "The finest k-mesh has 600 points, with a smearing of 0.05 eV. The directions are compared by their free energies at that smearing. The PAW data and the cutoff, of 594 eV, are the defaults of the DFT code.", "The anisotropy is for 0 K, and includes the dipolar energy. We haven't tested the orbital moments against measurements. The anisotropy belongs to the distorted crystal, and can be quite different in space group R-3, with which the relaxation began.", "The remaining notes are on the crystal's structure and ground state.", "The crystal's relaxation began in space group R-3 with 10 atoms in the primitive cell, and didn't keep that symmetry.", "In our tests on oxides of tetravalent or pentavalent Cr, so narrow a gap in r²SCAN with a U was typically a quarter of HSE06's. So it may be several times too narrow, though the only one that we could set against measurement was too wide."]}, "run_times": {"this_property": ["r²SCAN single point (20 atoms, 75 k-points, spin-polarised): 75 s on 8 vCPUs (Intel Xeon).", "NumPy and SciPy, dipolar sum over the spin density: 13 s on 8 vCPUs (Intel Xeon).", "r²SCAN single point with force-theorem magnetic anisotropy, continued from the converged state (20 atoms, 75 k-points, 600-point k-mesh for the non-self-consistent bands, spin-polarised): 10 min on 8 vCPUs (Intel Xeon).", "Together these used 93 vCPU-minutes."]}}